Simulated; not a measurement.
{"formula": "BaEr2CuO5", "space_group": "Pnma", "property": "relaxed structure and ground state", "method": {"name": "r²SCAN0", "program": "our DFT code", "in_general": "The crystal is relaxed with density functional theory in our DFT code, a plane-wave PAW code, using r²SCAN0, a hybrid of r²SCAN with a quarter of exact exchange, with spin. DFT starts from a learned potential's guess (PET-MAD or PET-OMat) where that lies near the starting structure, and from the starting structure too where the guess goes far. A few collinear magnetic orders are tried wherever a moment survives, and the relaxation keeps the starting symmetry unless such an order lowers it. All this is at 0 K, for perfectly ordered crystals, without zero-point energy, spin–orbit coupling, a Hubbard U or long-range dispersion forces. Here r²SCAN relaxes each crystal first and searches its magnetic orders. r²SCAN0 then relaxes it again on a coarser k-mesh, and its energy is corrected to the usual mesh by the change that r²SCAN shows between the two. In HSE06, where we tested it, that leaves an error of about 2 meV per atom in an insulator, and up to 20 in a metal. Where both functionals give a crystal no moments and a gap of over 0.15 eV, and r²SCAN shows that the coarser mesh displaces its structure, that is corrected in the same way.", "caveats": ["Holding 4f in the core can leave false steps in formation energy against La and Lu, which keep it in the valence. We haven't measured them in r²SCAN0. A frozen 4f shell overstates the lanthanides' contraction. In our r²SCAN tests against measured cells, insulators' volumes were typically 2% too large with Pr or Nd and 1 to 2% too small with Dy to Tm, against 0.5% too large with Y, La or Lu.", "Our PAW files hold the 4f electrons of Er in the core, as those of a trivalent ion, so its 4f moments and levels are left out unless a method treats that shell by name."]}, "notes": ["Er is calculated as trivalent, with its 4f electrons held in the core, so their moment and levels are left out. Its PAW file is pslibrary's, regenerated by Quantum ESPRESSO 7.5's atomic code with an added f projector that was set by agreement with VASP.", "Holding 4f in the core can leave false steps in formation energy against La and Lu, which keep it in the valence. We haven't measured them in r²SCAN0. A frozen 4f shell overstates the lanthanides' contraction. In our r²SCAN tests against measured cells, insulators' volumes were typically 2% too large with Pr or Nd and 1 to 2% too small with Dy to Tm, against 0.5% too large with Y, La or Lu."], "values": {"volume_Å3_per_atom": 13.13, "density_g_per_cm3": 8.65, "formation_energy_eV_per_atom": -3.111, "band_gap_eV": 5.27, "least_direct_gap_eV": 5.27, "magnetic_order_without_4f_moments": "antiferromagnetic", "net_spin_moment_without_4f_moments_μB_per_formula_unit": 0.0, "largest_atomic_spin_moment_without_4f_moments_μB": 0.75}, "structure": {"cell": {"a": 12.011, "b": 5.593, "c": 7.037}, "sites": [["Ba", "4c", 0.0958, 0.25, 0.0703], ["Er", "4c", 0.2117, 0.25, 0.617], ["Er", "4c", 0.4261, 0.25, 0.8972], ["Cu", "4c", 0.34, 0.25, 0.287], ["O", "4c", 0.3988, 0.25, 0.5826], ["O", "8d", 0.0679, -0.006, 0.6639], ["O", "8d", 0.2276, 0.0037, 0.3576]], "relaxed_in": "r²SCAN0", "starting_structure": "a measured one from the Crystallography Open Database", "before_relaxation": {"space_group": "Pnma", "cell": {"a": 12.12, "b": 5.613, "c": 7.093}, "sites": [["Ba", "4c", 0.096, 0.25, 0.0719], ["Er", "4c", 0.2113, 0.25, 0.6164], ["Er", "4c", 0.427, 0.25, 0.8973], ["Cu", "4c", 0.3408, 0.25, 0.284], ["O", "4c", 0.4084, 0.25, 0.5609], ["O", "8d", 0.0834, 0.0063, 0.6685], ["O", "8d", 0.2197, 0.0004, 0.3371]]}}, "measured": ["Measured at an unlisted temperature: a = 12.120 Å, b = 5.613 Å and c = 7.093 Å (Kan et al., Journal of the European Ceramic Society 21, 2593, 2001; COD 1526526). The relaxed volume is 2.0% smaller. In the measured cell, the relaxed fractional coordinates put every atom within 0.21 Å of its measured place. One Ba atom's 5 nearest O in the measured crystal lie at a mean of 2.73 Å, and in the relaxed one the same atoms lie at a mean of 2.80 Å. Either the calculation or the measurement may be at fault, since published coordinates are often much less sure than the cell."], "notes_on_the_results": {"notes": ["Relaxed BaEr₂CuO₅: space group Pnma, 36 atoms in the primitive cell, 13.13 Å³ per atom, 8.65 g/cm³", "Neighbours: Ba has 11 O at 2.60 to 3.22 Å. Er1 has 7 O at 2.26 to 2.33 Å. Er2 has 7 O at 2.24 to 2.35 Å and 1 Cu at 2.93 Å. Cu has 5 O (2 at 1.96, 2 at 1.99 and 1 at 2.20 Å) and 2 Er at 2.79 and 2.93 Å [CuO₅ square pyramid]. O1 has 1 Cu at 2.20 Å, 2 Er at 2.24 and 2.26 Å and 3 Ba (1 at 2.60 and 2 at 2.80 Å). O2 and O3 have 1 Cu at 1.96 to 1.99 Å, 3 Er at 2.27 to 2.35 Å and 2 Ba at 2.91 to 3.22 Å. The shortest Ba–Cu distance is 3.23 Å, Er–Er 3.24 Å, Ba–Er 3.48 Å and Ba–Ba 3.75 Å.", "DFT ends in this structure both from the starting structure and from a learned potential's guess. Those two relaxations were in r²SCAN, from whose result r²SCAN0 went on.", "Formation energy: −3.111 eV per atom, from bcc Ba (space group Im-3m), hcp Er (space group P6_3/mmc, with weak ferromagnetic 5d moments in r²SCAN0), fcc Cu (space group Fm-3m) and O₂ molecules.", "Magnetism: antiferromagnetic, with no net moment. Spins are opposed in half of the Cu–Cu pairs at 4.99 Å and in all at 5.59 Å. The spins form alternating (011) layers, 4.4 Å apart. The moments within atomic spheres, whose radii are about 0.4 of each atom's shortest bond and so grow with it, are Cu ±0.75, O2 ±0.07, O3 ±0.07 μB. Er's 4f moment is left out, since its 4f electrons are held in the core. r²SCAN searched the magnetic orders from 14 collinear starts, and its best with opposed spins was then relaxed in r²SCAN0, as were parallel spins. In r²SCAN0 it lies 5.1 meV per Cu below them. The hybrid's coarser k-mesh shifts r²SCAN's own difference between the two by 8 meV per Cu, and may shift the hybrid's by much of that. So that difference isn't given as the energy between orders. In r²SCAN itself, the best order with opposed spins lies 10.7 meV per Cu below parallel spins.", "r²SCAN had relaxed the crystal to 13.31 Å³ per atom.", "Band gap (r²SCAN0): 5.27 eV, direct. That is in the zone of the magnetic cell, which is twice as large as the crystal's primitive cell and folds its bands. On this structure r²SCAN's gap is 1.60 eV, and direct."]}, "run_times": {"this_calculation": ["The learned potential PET-OMat, first guess at the structure, which DFT may not use (36 atoms): 9 s on 4 vCPUs (Intel Xeon).", "Our DFT code, r²SCAN single point, 27 runs (spin-polarised): from 9 s (72 atoms, 3 k-points) to 54 s (72 atoms, 48 k-points) on 16 vCPUs, summing to 12 min.", "Our DFT code, r²SCAN single point, 2 runs (36 atoms): 22 s (6 k-points, spin-polarised) and 35 s (24 k-points, light settings) on 4 vCPUs.", "Our DFT code, r²SCAN relaxation, 2 runs (36 atoms, spin-polarised): 27 s (24 k-points, 6 steps) and 30 s (48 k-points, 5 steps) on 16 vCPUs (AMD EPYC).", "Our DFT code, r²SCAN0 single point, 2 runs (72 atoms, 3 k-points, spin-polarised): 5.8 to 8.0 min each on 32 vCPUs.", "Our DFT code, r²SCAN0 single point, 2 runs (36 atoms, 6 k-points, spin-polarised): 2.7 to 2.9 min each on 16 vCPUs (AMD EPYC).", "Our DFT code, PBEsol+U single point, 2 runs (72 atoms, 4 k-points, spin-polarised): 42 to 46 s each on 16 vCPUs.", "Our DFT code, PBEsol+U single point, 2 runs (36 atoms, 8 k-points, spin-polarised): 35 to 94 s each on 4 vCPUs (Intel Xeon).", "Our DFT code, PBEsol+U search for the lowest filling of the orbitals, 2 runs (spin-polarised, light settings): 44 s (36 atoms, 8 k-points) and 2.1 min (72 atoms, 4 k-points) on 4 vCPUs (Intel Xeon).", "Our DFT code, r²SCAN0 relaxation (72 atoms, 3 k-points, spin-polarised, 6 steps): 21 min on 32 vCPUs (AMD EPYC).", "Our DFT code, r²SCAN0 relaxation (36 atoms, 6 k-points, spin-polarised, 6 steps): 11 min on 16 vCPUs (AMD EPYC).", "Our DFT code, r²SCAN single point with band energies, 3 runs (72 atoms, 48 k-points, spin-polarised): from 93 s (bands at 22 k-points) to 12 min (bands at 24 k-points) on 16 vCPUs, summing to 17 min.", "Our DFT code, r²SCAN0 single point with band energies (72 atoms, 4 k-points, bands at 3 k-points, spin-polarised): 14 min on 32 vCPUs (AMD EPYC).", "Together these used 39 vCPU-hours."]}}